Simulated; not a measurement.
{"formula": "ZnMnO2", "space_group": "Pna2_1", "property": "effective masses", "method": {"name": "r²SCAN+U without spin–orbit coupling or phonons, as the bare bands' conductivity masses, averaged over each edge's carriers at 300 K", "program": "The DFT code and BoltzTraP2 26.3.1"}, "notes": ["A carrier's mass is the harmonic mean over directions.", "The distance to the next band is the least at one k-point, among the states within 0.1 eV of the edge.", "The moments are held in their order, which a real crystal may have lost at 300 K. Another order, even of nearly the same energy, can halve or double a heavy mass.", "Values are capped at 50 mₑ. A heavier mass is only rough, and the interpolation's noise can make it far too light.", "These masses can depend strongly on the U, and with the same U two codes differed by a quarter in one of our tests. Real carriers in such a crystal may hop as small polarons, which are left out.", "Coordinates of k are in the reciprocal axes of the conventional cell.", "The remaining notes are on the crystal's structure and ground state.", "In our tests on oxides of divalent Mn or Ni, the gap in r²SCAN with a U was mostly too narrow, by up to 1.8 eV.", "r²SCAN+U can choose the wrong magnetic order, or give one to a crystal that really has none."], "caution": "Some of these results are doubtful; see the notes after them.", "structure": {"cell": {"a": 5.697, "b": 6.635, "c": 5.319}, "sites": [["Zn", "4a", 0.0792, 0.1253, 0], ["Mn", "4a", 0.0839, 0.6244, 0.0004], ["O", "4a", 0.0765, 0.1184, 0.6285], ["O", "4a", 0.0907, 0.6318, 0.613]], "relaxed_in": "r²SCAN+U (U = 1.7 eV on Mn)", "starting_structure": "a calculated one from the Alexandria database"}, "values": {"electron_mass_mₑ": 0.29, "electron_masses_by_direction_mₑ": {"along b": 0.29, "along c": 0.29, "along a": 0.3}, "electron_density_of_states_mass_mₑ": 0.28, "effective_density_of_conduction_states_at_300_K_per_cm3": 3.8e+18, "conduction_bottom_at": "Γ", "distance_to_the_next_conduction_band_of_its_spin_eV": 3.47, "hole_mass_mₑ": 3.1, "hole_masses_by_direction_mₑ": {"along b": 1.2, "along c": 7.4, "along a": "over 50"}, "hole_density_of_states_mass_mₑ": 6.4, "effective_density_of_valence_states_at_300_K_per_cm3": 4.1e+20, "valence_top_at": "zone-boundary point k = (0.5, 0, 0)", "distance_to_the_next_valence_band_of_its_spin_eV": 0.0}, "ground_state": {"method": "r²SCAN+U", "program": "dft", "energy_above_hull_meV_per_atom": 9, "magnetic_order": "antiferromagnetic"}, "notes_on_the_results": {"notes": ["The valence band comes within 0.02 eV of its top at Γ too.", "Holes, whose edge lies at the zone-boundary point k = (0.5, 0, 0): 1.21 mₑ along b, 7.44 along c and 67 along a, with a harmonic mean of 3.07. Their band comes within 0.02 eV of that edge at Γ, where the gap counts as direct. Their density-of-states mass, with all bands and valleys, is 6.40 mₑ. At the edge's own wavevector, the next band of its spin lies 0.19 eV lower. Among the states within 0.1 eV of the edge, that vertical distance falls to zero.", "The gap of these bands, 1.21 eV, is well under HSE06's, 2.21, so a light band's mass is probably too light."], "on_the_method": {"known_error": "We have no test on magnets or on bands as narrow as its holes', whose masses depend strongly on the functional and the U, and whose real carriers often hop as small polarons."}}, "run_times": {"this_property": ["r²SCAN+U single point with band energies, 5 runs (16 atoms, 200 k-points, spin-polarised): from 41 s (bands at 90 k-points) to 74 s (bands at 320 k-points) on 16 vCPUs (AMD EPYC), summing to 5.0 min.", "BoltzTraP2, band interpolation and Boltzmann transport (16 atoms, 14 bands, 603 irreducible k-points): 13 s on 4 vCPUs (AMD EPYC).", "Together these used 80 vCPU-minutes."]}}